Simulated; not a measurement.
{"formula": "NbRuPt", "space_group": "Cmcm", "property": "electric field gradients and quadrupole couplings", "method": {"name": "r²SCAN", "program": "dft", "known_error": "These runs use's own PAW data, which differ from the ground state's."}, "notes": ["The gradients are for atoms at rest. Vzz is the tensor's principal value of largest size. A coupling is the size of eQVzz/h, for the isotope's tabulated quadrupole moment Q (Stone, IAEA, INDC(NDS)-0833, 2021).", "Spin–orbit coupling is left out, which can move the gradients at and beside Pt. In our tests it moved some heavy elements' by next to nothing, and Bi's in Bi₂Se₃ by over half.", "We haven't compared a gradient at Pt with measurement, so the known error doesn't cover it."], "caution": "Some of these results are doubtful; see the notes after them.", "structure": {"cell": {"a": 3.968, "b": 11.728, "c": 3.998}, "sites": [["Nb", "4c", 0, 0.1013, 0.25], ["Ru", "4c", 0, 0.7511, 0.25], ["Pt", "4c", 0, 0.4188, 0.25]], "relaxed_in": "r²SCAN", "starting_structure": "a calculated one from the Alexandria database"}, "values": {"sites": {"Nb": {"Vzz_1e21_V_per_m2": -2.65, "asymmetry": 0.14, "isotope": "93Nb", "quadrupole_coupling_size_MHz": 20.5, "highest_NQR_line_MHz": 3.41}, "Ru": {"Vzz_1e21_V_per_m2": 0.41, "asymmetry": 0.6, "isotope": "101Ru", "quadrupole_coupling_size_MHz": 4.55, "highest_NQR_line_MHz": 1.29}, "Pt": {"Vzz_1e21_V_per_m2": 2.85, "asymmetry": 0.91, "Vzz_axis": "along a"}}}, "ground_state": {"method": "r²SCAN", "program": "dft", "energy_above_hull_meV_per_atom": 108, "magnetic_order": "none"}, "notes_on_the_results": {"notes": ["By Löwdin's projections in the DFT code, Pt's d orbitals hold 8.86 electrons, and dxy + dx²−y² − (dxz + dyz)/2 − dz² is 0.00, with z along the axis of Vzz. These counts move charge from anions to cations, so they compare only between sites with like neighbours, and to about 0.03 electron. A positive imbalance makes Vzz more positive, but uneven p orbitals, which aren't counted, often outweigh it.", "The gradient at Pt is what is left of large parts that cancel.", "At Nb and Ru, a coarser mesh of k-points may change the gradient by up to a quarter, or by 0.04 × 10²¹ V/m² where it is small.", "Where the asymmetry is near 1, Vzz's sign and axis say little.", "The remaining notes are on the crystal's structure and ground state.", "The crystal lies 108 meV per atom above another structure of this formula, one from our own calculations in space group Cmmm."]}, "run_times": {"this_property": ["r²SCAN single point with electric field gradients (6 atoms, 4,200 k-points): 2.5 min on 4 vCPUs (Intel Xeon).", "r²SCAN single point with electric field gradients on a coarser k-mesh as a check (6 atoms, 2,112 k-points): 49 s on 4 vCPUs (Intel Xeon).", "r²SCAN single point (6 atoms, 900 k-points): 26 s on 4 vCPUs (Intel Xeon).", "Together these used 15 vCPU-minutes."]}}